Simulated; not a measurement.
{"formula": "Y2PdAl3", "space_group": "P6_3/mmc", "property": "orbital make-up of the electronic states", "method": {"name": "r²SCAN, with Löwdin's projections of the states", "program": "our DFT code", "known_error": "In our tests on 61 crystals, our DFT code and VASP agreed within 0.05 eV on a centre and 1 point on a share nine times in ten, but another choice of orbitals often changes a share by 10 to 60% of itself, and typically moves a centre by 0.1 eV, or by 0.3 for an early metal's d and 0.7 for a metal's p."}, "notes": ["Our DFT code projects the states on free atoms' orbitals, made orthogonal by Löwdin's method, and our own script averages over energy, so counts and shares are approximate.", "A shell's centre is the mean energy of the middle 80% of its filled states, over all its element's atoms, and its marks are the means around their 10% and 90% points. Its count includes its share of the bonds, so a formally empty shell has one too.", "Energies are from the Fermi level, and states are counted down to −12 eV, or −17 for Y 4d and Al 3p. A shell may have gaps between its marks, so its centre is a mean and needn't be a level. Weight in a distant band can pull a mark far out, and the centre too.", "Densities of states are of both spins, and are converged to about 5%, except beside narrow peaks and in dips. Those at the Fermi level are averaged over about 0.1 eV, so beside a steep edge they take in its tail.", "The rest of the states lies in shells that aren't named, such as most elements' outer s, or in no orbital, as between the atoms. Most metals' empty p shells aren't projected on, so their neighbours' counts and shares take in part of that weight.", "The d shell of Y is wide enough to take in part of the neighbours' states, so its weight in the filled states and at the Fermi level can be too high."], "structure": {"cell": {"a": 5.554, "c": 8.775}, "sites": [["Y", "4f", "1/3", "2/3", 0.066], ["Pd", "2a", 0, 0, 0], ["Al", "6h", 0.8337, 0.6674, 0.25]], "relaxed_in": "r²SCAN", "starting_structure": "a calculated one from the Alexandria database"}, "values": {"filled_shells": {"Y 4d": {"electrons_per_atom": 2.1, "centre_eV": -2.05, "lower_mark_eV": -5.5, "upper_mark_eV": -0.2}, "Pd 4d": {"electrons_per_atom": 9.3, "centre_eV": -3.61, "lower_mark_eV": -4.7, "upper_mark_eV": -2.3}, "Al 3p": {"electrons_per_atom": 2.3, "centre_eV": -2.93, "lower_mark_eV": -6.5, "upper_mark_eV": -0.7}}, "states_at_the_fermi_level_per_eV_per_atom": 0.63, "mean_states_per_eV_per_atom_in_ranges_from_the_fermi_level": {"−1.5 to 0 eV": 0.53, "−0.3 to 0 eV": 0.58, "0 to 0.3 eV": 0.67, "0 to 1.5 eV": 0.57}, "shares_at_the_fermi_level_percent": {"Y 4d": 58, "Al 3p": 21, "Pd 4d": 8, "the rest": 12}, "states_at_the_fermi_level_per_eV_per_atom_of_its_element": {"Y 4d": 1.09, "Pd 4d": 0.31, "Al 3p": 0.27}}, "ground_state": {"method": "r²SCAN", "program": "our DFT code", "energy_above_hull_meV_per_atom": 28, "magnetic_order": "none"}, "notes_on_the_results": {"notes": ["Within 1.5 eV of the Fermi level the density of states, per eV and atom and averaged over about 0.1 eV, is highest (0.86) at +0.40 eV. It stays above half of that from −1.98 to +1.13 eV, which reaches beyond those 1.5 eV. Within 1.5 eV of the Fermi level it is lowest (0.19) at the upper end of that range."]}, "run_times": {"this_property": ["Our DFT code, r²SCAN single point with density of states (12 atoms, 256 k-points, 1,568-point k-mesh for the density of states): 14 s on 16 vCPUs (AMD EPYC)."]}}